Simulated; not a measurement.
{"subject": "Diffusion of one Mo adatom on Zn(0001)", "series": ["Adatoms on Zn(0001), in which the adatom changes", "Mo adatoms on metals' close-packed faces, in which the substrate's metal changes"], "substrate": "The cell has Zn₆₄ and one adatom, in 10.38 × 10.38 Å at 60°, and is 22.8 Å high. It was cut from the hcp crystal (a = 2.594 Å in r²SCAN+rVV10, and r²SCAN+rVV10's c/a of 1.881), with close-packed rows along x, and its lowest 32 atoms are held. The clean slab was relaxed in each semilocal method, also from one random shake, which found nothing lower by over 0.02 eV. No other reconstruction was tried, whatever the real face does.", "method": {"r²SCAN+rVV10": "Plane-wave PAW in the DFT code, with a cutoff of 450 eV (the middle of a smooth one), 3 × 3 k-points centred on Γ, Gaussian smearing of 0.15 eV extrapolated to zero, and a dipole correction. Spin is collinear, with a free moment. Each site and saddle is converged to 0.03 eV/Å on DFT's own forces, and each saddle's DFT curvature along its path is negative or nearly zero, unless a doubt says otherwise. Forces had an SCF tolerance of 1e-6 eV an atom, which is looser than the default. Each energy had the default, and the program's search for lower electronic states.", "PBEsol": "Converged in the same way at its own lattice constant (+0.1%), with a cutoff of 420 eV. r²SCAN+rVV10's points didn't give its barriers, so it had a search of its own, from those paths.", "RPBE": "Converged in the same way at its own lattice constant (+3.2%), with a cutoff of 420 eV. r²SCAN+rVV10's points didn't give its barriers, so it had a search of its own, from those paths.", "search": "The learned potential PET-MAD-S v1.6.0 and then PET-OMAD-S v1.0.0, corrected to this case's 23 r²SCAN+rVV10 points, proposed the structures. From 6 unlike places it found 2 sites and traced 2 paths between sites. Exchange with the surface's atoms isn't covered. Every energy here is DFT's, but which sites a saddle joins, and the stability of each point in other directions, rest on that corrected potential.", "left_out": "The energies have no zero-point or thermal part, and no spin–orbit coupling. The cell is neutral, and the surface has no defects but those named."}, "known_errors": ["Against 87 measured barriers on flat faces, mostly of metals, r²SCAN+rVV10's median error is 26% (0.08 eV), more often too high than too low, which misses our mark of 20%. Between cases that share an adatom or a substrate and differ by over 0.1 eV, it has the right order in 169 of 186 pairs, with a mean error of 47% of the mean difference. The measurements have errors too, and those of different laboratories sometimes differ severalfold. On the 67 that all three have, the median errors are 25% in r²SCAN+rVV10, 26% in PBEsol and 19% in RPBE.", "Against 26 measured adsorption energies of metal atoms, nearly all on metals, r²SCAN+rVV10's median error is 26% (0.53 eV; always guessing the measured median gives 15%), and it binds too strongly in 21. That misses our mark of 10%.", "A harder search from other starts, begun on another potential, was made for 24 random cases of this sort. It changed none of 31 barriers by over 0.03 eV, and 2 more had a value in only one of the searches. Rearranged structures are only met by chance, and it met one over 0.1 eV below the usual search's lowest in 1 of those cases. In one its lowest site was 1.6 eV (20%) higher.", "In 15 random cases on flat metals, two more layers with a finer k-mesh and more vacuum changed barriers by a mean of 0.01 eV (2% of their mean size) and at most 0.03 eV, and adsorption energies by a mean of 0.04 eV (1% or less of their mean size) and at most 0.14 eV. In 1 case the larger cell gave no barrier. In one more the two cells' lowest sites were unlike structures, 2.8 eV apart.", "In 11 random cases on flat metals, a wider cell changed barriers by a mean of 0.01 eV (3% of their mean size) and at most 0.07 eV, and adsorption energies by a mean of 0.04 eV (1% of their mean size) and at most 0.11 eV. In one more the two cells' lowest sites were unlike structures, 1.1 eV apart."], "meanings": "An adsorption energy is from the clean slab and the free atom, and is negative where the atom binds. A barrier for hopping is the highest saddle on the lowest route that was found from the adatom's lowest site to a copy of it, less that site's energy. A structure counts as rearranged, and not as a site, if an atom of the slab has left its place, or if the adatom lies over 2 Å below where it would touch the slab from above (by covalent radii).", "energies_eV": {"barrier for hopping, in the easiest direction": {"r²SCAN+rVV10": 0.502, "PBEsol": 0.924, "RPBE": 0.828}, "adsorption energy": {"r²SCAN+rVV10": -1.998, "PBEsol": -2.995, "RPBE": -2.132}}, "agreement_between_methods": ["The barrier for hopping spans 0.422 eV among these 3 methods, or 56% of their mean size.", "The adsorption energy spans 0.997 eV among these 3 methods, or 42% of their mean size.", "They agree on the sign of each energy that more than one of them gives."], "rates_per_second": {"about": "At 25, 100, 250 and 400 °C, for crossing one copy of that saddle from the site that its barrier counts from, by transition-state theory with no tunnelling or recrossing. Every method takes r²SCAN+rVV10's prefactors, which treat the adatom alone, on a held slab, as a quantum harmonic oscillator. The prefactors haven't been checked against measurements, and an error of 0.1 eV in a barrier changes a rate 49-fold at 25 °C and 5.6-fold at 400 °C.", "hopping, in the easiest direction": {"prefactor": "2.2e13, 2.1e13, 2.1e13, 2.1e13 (from vibrations of 3.8, 3.8 and 5.8 THz at the site, and 1.2 and 3.2 THz across the saddle)", "r²SCAN+rVV10": "7.1e4, 3.6e6, 3.1e8, 3.6e9", "PBEsol": "5.2e-3, 7.1e0, 2.6e4, 2.5e6", "RPBE": "2.2e-1, 1.4e2, 2.2e5, 1.3e7", "fastest_over_slowest": "1.4e7, 5.0e5, 1.2e4, 1.4e3"}}, "routes_in_r²SCAN+rVV10": {"barrier for hopping, in the easiest direction": "Routes of this height span the whole plane. On the corrected potential one of them has 2 moves, of 1.4 and 1.4 Å, and advances by (2.6, 0.0) Å."}, "sites_and_saddles_in_r²SCAN+rVV10": {"lowest site": {"nearest_neighbours_A": "1 Zn at 2.38, 1 Zn at 2.75, 5 Zn at 2.76", "height_over_the_clean_slab's_outermost_atom_A": 1.56, "most_displaced_atom_of_the_slab": "Zn, by 0.82 Å", "adatom's_Bader_charge_e": 0.19, "adatom's_Hirshfeld_moment_muB": 2.25, "cell's_moment_muB": 1.79, "change_in_the_work_function_eV": -0.2, "atoms_around_the_adatom_A": "Mo 0.00 0.00 0.00; Zn -0.01 -0.01 -2.38; Zn 1.28 -2.21 -1.03; Zn -2.55 0.00 -1.03; Zn -1.28 2.21 -1.04; Zn -1.28 -2.21 -1.03; Zn 2.56 0.00 -1.03; Zn 1.28 2.21 -1.04"}, "saddle of the hop": {"energy_over_the_lowest_site_eV": 0.502, "place": "0.6 Å from a bridge", "nearest_neighbours_A": "1 Zn at 2.57, 1 Zn at 2.75, 1 Zn at 2.88, 1 Zn at 2.95", "height_over_the_clean_slab's_outermost_atom_A": 1.99, "most_displaced_atom_of_the_slab": "Zn, by 0.46 Å", "adatom's_Bader_charge_e": 0.21, "adatom's_Hirshfeld_moment_muB": 4.41, "cell's_moment_muB": 4.43, "change_in_the_work_function_eV": -0.22, "adatom's_rough_share_of_the_motion_along_the_path": 0.6, "atoms_around_the_adatom_A": "Mo 0.00 0.00 0.00; Zn -0.77 -0.08 -2.45; Zn 1.96 -0.06 -1.93; Zn 0.63 2.17 -1.79; Zn 0.62 -2.28 -1.77; Zn -1.97 2.17 -1.87; Zn -1.97 -2.32 -1.91; Zn -3.29 -0.06 -1.96"}, "other site 1": {"energy_over_the_lowest_site_eV": 0.479, "place": "a bridge", "nearest_neighbours_A": "2 Zn at 2.67, 1 Zn at 2.93, 1 Zn at 2.96", "height_over_the_clean_slab's_outermost_atom_A": 2.11, "most_displaced_atom_of_the_slab": "Zn, by 0.20 Å", "adatom's_Bader_charge_e": 0.19, "adatom's_Hirshfeld_moment_muB": 4.59, "cell's_moment_muB": 4.69, "change_in_the_work_function_eV": -0.23, "atoms_around_the_adatom_A": "Mo 0.00 0.00 0.00; Zn 0.70 -1.17 -2.30; Zn -0.68 1.21 -2.29; Zn -1.92 -1.09 -1.93; Zn 1.93 1.13 -1.93; Zn -0.64 -3.37 -2.08; Zn -3.25 1.15 -2.08; Zn 3.27 -1.11 -2.09; Zn 0.67 3.41 -2.09"}}, "in_the_other_searches": {"PBEsol": {"lowest site": {"nearest_neighbours_A": "1 Zn at 2.35, 6 Zn at 2.72", "size_of_the_adatom's_moment_muB": 1.19}, "saddle of the easiest hop": {"place": "a bridge", "nearest_neighbours_A": "2 Zn at 2.53, 1 Zn at 2.63, 1 Zn at 2.64", "size_of_the_adatom's_moment_muB": 3.03}}, "RPBE": {"lowest site": {"nearest_neighbours_A": "1 Zn at 2.43, 1 Zn at 2.77, 5 Zn at 2.78", "size_of_the_adatom's_moment_muB": 1.83}, "saddle of the easiest hop": {"nearest_neighbours_A": "2 Zn at 2.64, 1 Zn at 2.70, 1 Zn at 2.71", "size_of_the_adatom's_moment_muB": 3.5}}}, "clean_surface": {"work_function_eV": {"r²SCAN+rVV10": 3.97, "PBEsol": 3.94, "RPBE": 3.68}, "top_layer's_d_band_centre_from_the_Fermi_level_eV": {"r²SCAN+rVV10": {"Zn": -7.55}}}, "free_atom": {"moment_muB": {"r²SCAN+rVV10": 6.0, "PBEsol": 6.0, "RPBE": 6.0}}, "notes_on_the_results": {"doubts": ["The methods give the adatom unlike spins at its lowest site, with 2.2 μB in r²SCAN+rVV10, 1.2 μB in PBEsol and 1.8 μB in RPBE."]}, "run_times": ["r²SCAN+rVV10 relaxation of a bulk metal in the DFT code (2 atoms): 10 s on 8 vCPUs (AMD EPYC).", "r²SCAN+rVV10 relaxation of a clean slab (64 atoms): 138 s on 16 vCPUs (AMD EPYC).", "search for sites and paths on the learned potential PET-MAD-S v1.6.0 (65 atoms): 252 s on 8 vCPUs (AMD EPYC).", "r²SCAN+rVV10 single points that steer the search in the DFT code, 8 runs (65 atoms): 87 to 180 s each on 16 vCPUs (AMD EPYC, Intel Xeon).", "search for sites and paths on the learned potential PET-OMAD-S v1.0.0, corrected to the DFT points so far, 6 runs (65 atoms): 92 to 397 s each on 8 vCPUs (AMD EPYC, Intel Xeon).", "r²SCAN+rVV10 points that settle a minimum, and its search for lower states, in the DFT code, 2 runs (65 atoms): 254 to 282 s each on 16 vCPUs (AMD EPYC).", "r²SCAN+rVV10 points that settle a saddle, and its search for lower states, in the DFT code (65 atoms): 761 s on 16 vCPUs (AMD EPYC).", "r²SCAN+rVV10 single point of a clean slab, with the search for lower states, in the DFT code (64 atoms): 156 s on 16 vCPUs (AMD EPYC).", "r²SCAN+rVV10 states of a free atom in the DFT code (1 atoms): 25 s on 8 vCPUs (AMD EPYC).", "r²SCAN+rVV10 single points for the adatom's vibrations in the DFT code, 2 runs (65 atoms): 315 to 374 s each on 16 vCPUs (AMD EPYC, Intel Xeon).", "PBEsol relaxation of a bulk metal in the DFT code (2 atoms): 8 s on 8 vCPUs (AMD EPYC).", "PBEsol relaxation of a clean slab, 2 runs (64 atoms): 14 to 156 s each on 16 vCPUs (AMD EPYC).", "PBEsol single point of a clean slab, with the search for lower states, in the DFT code (64 atoms): 84 s on 16 vCPUs (AMD EPYC).", "PBEsol states of a free atom in the DFT code (1 atoms): 10 s on 8 vCPUs (AMD EPYC).", "PBEsol points that settle a minimum, and its search for lower states, in the DFT code (65 atoms): 362 s on 16 vCPUs (Intel Xeon).", "PBEsol points that settle a saddle, and its search for lower states, in the DFT code (65 atoms): 589 s on 16 vCPUs (Intel Xeon).", "PBEsol single points that steer the search in the DFT code, 2 runs (65 atoms): 78 to 102 s each on 16 vCPUs (AMD EPYC, Intel Xeon).", "RPBE relaxation of a bulk metal in the DFT code (2 atoms): 8 s on 8 vCPUs (AMD EPYC).", "RPBE relaxation of a clean slab, 2 runs (64 atoms): 20 to 102 s each on 16 vCPUs (AMD EPYC, Intel Xeon).", "RPBE single point of a clean slab, with the search for lower states, in the DFT code (64 atoms): 134 s on 16 vCPUs (Intel Xeon).", "RPBE states of a free atom in the DFT code (1 atoms): 9 s on 8 vCPUs (AMD EPYC).", "RPBE points that settle a minimum, and its search for lower states, in the DFT code (65 atoms): 179 s on 16 vCPUs (AMD EPYC).", "RPBE points that settle a saddle, and its search for lower states, in the DFT code (65 atoms): 1,256 s on 16 vCPUs (Intel Xeon).", "search for sites and paths on the learned potential PET-OMat-S v1.0.0, corrected to the DFT points so far, 2 runs (65 atoms): 98 to 111 s each on 8 vCPUs (AMD EPYC, Intel Xeon).", "RPBE single points that steer the search in the DFT code, 2 runs (65 atoms): 75 to 114 s each on 16 vCPUs (AMD EPYC)."]}